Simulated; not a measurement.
{"property": "migration barrier of a dopant or an impurity", "host": "TiO2", "host_structure": "anatase", "guest": "H", "defect": "interstitial H", "charge": 1, "unpaired_electrons": 0, "choice_of_charge": "A rough first look in r²SCAN tried the charges +1 and −1, and set aside −1, for which it had no lowest form that held its carriers. This one was taken as the only one left. It needn't be the stable one at a given Fermi level.", "definition": "The highest point of the lowest path that was found on which the guest can travel without end in at least one direction, counted from the defect's lowest form (a form is a relaxed local minimum), at a fixed charge and spin. As for diffusion in equilibrium, the path needn't pass through that form, though a guest that starts there has to get out of it first. The guest may take a host atom's site while that atom stays beside it (within 3.3 Å for the lowest form, unless the path has a lower one, and about 4.7 Å on the way, or 0.3 Å more in the larger cell). It leaves out the energy to form the defect, and any trapping at others.", "method": "Plane-wave PAW DFT in our DFT code, on the host's r²SCAN lattice, with the supercell fixed and all atoms free. Forms were relaxed from many starts and joined by climbing-image elastic bands, in r²SCAN at 420 eV, in 96 sites with one mean-value k-point. The search then went on from its low forms and hops in 216 sites with one mean-value k-point. In all it took 60 relaxations and 52 bands in r²SCAN. r²SCAN's barrier is from single points on the deciding structures, at 520 eV with 2×2×2 k-points. HSE06's adds to each of those the change from r²SCAN to HSE06 in the 96-site cell, where both relaxed the forms and the bands. HSE06 had no search of its own. The barrier has no spin polarisation. Single points at 420 eV, with the searches' k-points, then tested the lowest form and the highest saddle against r²SCAN's triplet and, if that lay under 2.5 eV above, against a start with opposite spins. Warnings about magnetism can come from those. A charged cell has a uniform background, and no correction, which would nearly cancel in a barrier. There is no zero-point, thermal, spin–orbit or added dispersion term.", "known_errors": "Against measured barriers of interstitials, r²SCAN missed 13 in covalent semiconductors, mostly silicon, by 0.11 eV on average (at worst 0.75 too low); 5 of H, Li and He in TiO₂, SnO₂ and In₂O₃ by 0.42 eV on average (at worst 1.15 too low); and 10 loosely measured ones, most in nitrides, by 0.43 eV on average (at worst 1.15 too low). HSE06 did about as well. None was of a halogen or in HfO₂, ZrO₂ or Al₂O₃, and a measured barrier can include trapping or be along a harder direction. The search can miss a lower form or path. A second one, with other random starts and twice the effort, moved 3 of 97 barriers by over 0.1 eV. VASP, on the same structures, came within 0.02 eV of 18 r²SCAN barriers of closed-shell defects in hosts with a gap, on average, and 0.11 at worst.", "migration_barrier_eV": {"r2SCAN": 0.5, "HSE06": 0.51}, "r2SCAN_barrier_is_for_travel": "within the (0 0 1) plane", "directions": {"about": "These are r²SCAN's as relaxed, and those by extent count from form A. Directions and planes are in the conventional cell, and stand for their equivalents, which together may span more dimensions than one path does. All but the lowest had a lighter search, and so are upper bounds.", "r2SCAN_barriers_by_extent_of_travel_eV": {"within the (0 0 1) plane": 0.5, "in all three dimensions": 1.1}}, "path": {"about": "Structures and energies here are r²SCAN's as relaxed, before the final single points, and energies count from form A. A letter stands for all of a form's copies by symmetry, and a hop may be taken either way. Up to five of the lowest forms are listed, with those on the path. Other atoms than those named may lie well off their sites.", "forms": {"A": {"r2SCAN_energy_eV": 0.0, "is": "H between the sites. Nearest to the guest are 1 O at 0.97 Å."}}, "hops": [{"hop": 1, "between": ["A", "A"], "largest_moves": "H by 2.5 Å", "r2SCAN_energies_along_it_eV": [0.0, 0.13, 0.45, 0.5, 0.49, 0.31, 0.09, 0.0], "is_the_highest": true}, {"hop": 2, "between": ["A", "A"], "largest_moves": "H by 0.9 Å", "r2SCAN_energies_along_it_eV": [0.0, 0.13, 0.48, 0.13, 0.0]}], "a_sequence_of_hops_that_repeats": [1, 2], "at_the_highest_saddle": "Nearest to the guest are 1 O at 0.98 Å."}, "r2SCAN_as_relaxed_by_sites_in_the_supercell_eV": {"96": 0.51, "216": 0.5, "96, for the larger cell's form and saddle": 0.5}, "structures": {"about": "The cells are the host's r²SCAN ones. The atoms are those within 4.5 Å of the guest, in Å from it, as r²SCAN relaxed them. The saddle needn't lie beside the lowest form.", "space_group": "I4_1/amd (141)", "conventional_cell_ang": [[3.778, 0.0, 0.0], [0.0, 3.778, 0.0], [0.0, 0.0, 9.583]], "supercell_ang": [[0.0, 11.334, -9.583], [-11.334, 0.0, -9.583], [-11.334, 0.0, 9.583]], "lowest_form": ["H 0.00 0.00 0.00", "O 0.97 0.00 0.12", "O -0.62 1.93 -0.61", "O -0.62 -1.94 -0.61", "O -2.42 0.00 0.21", "Ti 1.30 2.03 -0.22", "Ti 1.30 -2.03 -0.22", "Ti 1.29 0.00 2.28", "O -0.62 0.00 2.61", "O 1.32 1.87 1.75", "O 1.32 -1.87 1.75", "O -0.59 0.00 -2.98", "Ti -2.51 -1.90 -0.20", "Ti -2.51 1.90 -0.20", "O 1.28 1.94 -2.19", "O 1.28 -1.94 -2.19", "Ti -0.62 1.90 -2.60", "Ti -0.62 -1.90 -2.60", "Ti -2.51 0.00 2.19", "O -2.52 1.89 1.78", "O -2.52 -1.89 1.79", "O 3.15 1.81 -0.59", "O 3.15 -1.81 -0.59", "O -2.51 -1.89 -2.19", "O -2.51 1.89 -2.19", "O 1.29 3.81 0.20", "O 1.29 -3.81 0.20", "O 3.17 0.00 2.60", "O 3.15 0.00 -3.00", "O 1.28 0.00 4.18"], "highest_saddle": ["H 0.00 0.00 0.00", "O 0.00 0.00 0.98", "O -1.89 0.00 -1.08", "O 1.89 0.00 -1.08", "Ti -2.05 0.00 0.91", "Ti 2.05 0.00 0.91", "O 0.00 1.86 -1.87", "O 0.00 -1.87 -1.87", "O 1.96 1.89 0.50", "O -1.96 1.89 0.50", "O -1.96 -1.89 0.50", "O 1.96 -1.89 0.50", "Ti 1.90 1.90 -1.48", "Ti -1.90 1.90 -1.48", "Ti 1.90 -1.90 -1.48", "Ti -1.90 -1.90 -1.48", "O -1.83 0.00 2.82", "O 1.83 0.00 2.82", "Ti 0.00 0.00 3.42", "O 0.00 3.75 1.32", "O 0.00 -3.75 1.32", "O 3.83 0.00 1.33", "O -3.83 0.00 1.33", "O 0.00 1.90 3.72", "O 0.00 -1.90 3.72", "O 0.00 0.00 -4.27", "Ti 0.00 1.89 -3.86", "Ti 0.00 -1.89 -3.86", "Ti -1.90 3.77 0.92", "Ti 1.90 3.77 0.92", "Ti -1.90 -3.77 0.92", "Ti 1.90 -3.77 0.92", "O -1.88 3.78 -1.07", "O 1.88 3.78 -1.07", "O 1.88 -3.78 -1.07", "O -1.88 -3.78 -1.07", "O 1.89 1.90 -3.46", "O -1.89 1.90 -3.46", "O -1.89 -1.90 -3.46", "O 1.89 -1.90 -3.46"]}, "warnings_in_any_run_including_those_set_aside": {"cutoff_below_recommended": "The cutoff of 420 eV is below the recommended 500 eV.", "barrier_in_doubt": "The path is highest at an end point, so it has no barrier, to the accuracy of force_tolerance.", "neb_end_point": "The last end point is at least 0.249 eV higher than another geometry on the same side of the energy maximum, so the barrier from this end point is underestimated.", "lost_moment": "An atom or the cell lost its initial magnetic moment."}, "run_times": ["a first look at one charge, with several r²SCAN relaxations side by side, in our DFT code (97 atoms): 156 s on 16 vCPUs (AMD EPYC).", "a stretch of the search, which is many r²SCAN relaxations and elastic bands, in our DFT code, 2 runs (97 to 217 atoms): 2,501 to 4,567 s each on 16 vCPUs (AMD EPYC).", "r²SCAN single point, in our DFT code, 2 runs (97 atoms): 18 to 24 s each on 16 vCPUs (AMD EPYC).", "r²SCAN single point, at the higher cutoff and on the finer mesh, in our DFT code, 3 runs (217 atoms): 181 to 210 s each on 16 vCPUs (AMD EPYC).", "relaxations in r²SCAN and then in HSE06, in our DFT code (97 atoms): 101 s on 16 vCPUs (AMD EPYC).", "elastic bands in r²SCAN and then in HSE06, with their ends' relaxations, in our DFT code, 2 runs (97 atoms): 388 to 471 s each on 16 vCPUs (AMD EPYC).", "HSE06 single point, in our DFT code (97 atoms): 86 s on 16 vCPUs (AMD EPYC).", "r²SCAN single points that test a closed shell against spin-polarised states, in our DFT code, 3 runs (97 to 217 atoms): 66 to 280 s each on 16 vCPUs (AMD EPYC)."]}